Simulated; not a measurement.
{"formula": "TiPd5Cu2", "space_group": "Pbam", "property": "optical response and colour of a metal", "method": {"name": "r²SCAN", "program": "dft", "known_error": "In our tests on 21 metals, its reflectance near 633 nm missed the measured one by 4 percentage points in the median, but by 19 to 28 in copper, TiN and AuAl₂, and in an earlier test by 38 in VN."}, "notes": ["The spectrum is that of independent particles, without local fields or spin–orbit coupling. The free electrons' damping isn't calculated, but taken as 0.1 eV. The transitions between bands are smeared by 0.1 eV, and their lifetimes, which would smooth peaks and dips, are left out.", "A reflectance is a flat surface's at normal incidence, and the colour is that of its mirror reflection in daylight. They and ε are means over polarisations. The film is free-standing and has that mean ε, and the sunlight is AM1.5G. The sphere is far smaller than the wavelength, and a value for a range is a mean over photon energy.", "r²SCAN puts the filled d bands of Cu too high, so any transitions from them begin too low, in a true metal by some tenths of an eV.", "The lowest plasmon is taken as the first energy at which ε₁ rises through zero with an ε₂ under 2, or under 5 if that zero is sharp. The strongest peak of energy loss can lie far higher. Over 8 eV ε₁ often grazes zero, so the plasmon can be many eV wide, and another zero could have counted. Its energy hasn't been tested against measurement."], "structure": {"cell": {"a": 5.395, "b": 10.651, "c": 3.932}, "sites": [["Ti", "2a", 0, 0, 0], ["Pd", "2c", 0, 0.5, 0], ["Pd", "4g", 0.0419, 0.2385, 0], ["Pd", "4h", 0.2208, 0.8846, 0.5], ["Cu", "4h", 0.2153, 0.6308, 0.5]], "relaxed_in": "r²SCAN", "starting_structure": "a calculated one from the Alexandria database"}, "values": {"unscreened_plasma_energy_of_free_electrons_eV": 3.79, "least_unscreened_plasma_energy_over_polarisations_eV": 2.94, "polarisation_of_plasmon_and_onset": "along a", "lowest_plasmon_eV": 8.29, "interband_onset_eV": null, "reflectance_percent": {"450 nm": 63, "550 nm": 67, "633 nm": 68, "650 nm": 68}, "permittivity_at_633_nm": {"ε1": -12, "ε2": 34}, "interband_ε2": {"0.5 eV": 58, "0.75 eV": 47, "1 eV": 45, "1.25 eV": 58, "1.5 eV": 47, "2 eV": 33, "3 eV": 15, "5 eV": 6.1}, "plasmonic_quality_−ε1/ε2_at_633_nm": 0.35, "colour_CIELAB": {"L*": 85, "a*": 0, "b*": 3, "C*": 3}, "sunlight_absorbed_by_an_opaque_piece_percent": 33, "daylight_through_a_10_nm_film_percent": 15, "width_of_hyperbolic_range_eV": 0.0, "absorption_of_a_small_sphere_in_water_um2_per_um3": {"400 to 700 nm": 12, "700 to 1350 nm": 2.8}, "mean_interband_ε2_from_800_to_2500_nm": 50}, "ground_state": {"method": "r²SCAN", "program": "dft", "energy_above_hull_meV_per_atom": 39, "magnetic_order": "none"}, "notes_on_the_results": {"notes": ["The free electrons' plasma energy is 3.79 eV (4.7 along a, 2.9 along b and 3.5 along c). The plasmon is given for light polarised along a, where the crystal conducts best. That polarisation's ε₁ first rises through zero at 0.89 eV, but with an ε₂ of 39 that is too damped to count as a plasmon. The lowest zero that is sharp, or has little loss, is the plasmon at 8.29 eV.", "Up to 8 eV, the mean ε₂ of the transitions between bands has a local peak of 59 at 1.3 eV. For light polarised along a, the ε₂ of the transitions between bands is already over 1 at 0.3 eV, the lowest energy that is looked at, so no onset is given. A clear window, in which it stays under 1 just above the plasmon, is looked for only where the plasmon lies under 5 eV.", "At 633 nm, depending on the polarisation, it reflects 64% along a, 72% along b and 68% along c, a contrast of 8 points.", "The absorption of a small sphere of it in water has no strong, clear peak between 0.5 and 5 eV, but rises to 88 μm² per μm³ by 5 eV. The sphere's plasmon needs ε₁ near −3.5 and a small ε₂.", "From 0.36 eV to 0.89 eV, ε₁ is negative for one polarisation and positive for another, and that is the widest of several such stretches. But to count as hyperbolic it has to be larger in size than ε₂ in both, and no such range is 0.05 eV wide. Within that stretch it comes nearest at 0.68 eV, where ε is −20 + 49i along a, 23 + 56i along b and 7.2 + 55i along c."]}, "run_times": {"this_property": ["r²SCAN single point with independent-particle optics (16 atoms, 252 k-points, 126-point k-mesh for the optics, 272 bands, k·p interpolation between the k-points): 7.8 min on 4 vCPUs (Intel Xeon)."]}}